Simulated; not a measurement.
{"formula": "AgScTe2", "space_group": "R3m", "property": "orbital make-up of the electronic states", "method": {"name": "r²SCAN+rVV10, with Löwdin's projections of the states", "program": "our DFT code", "known_error": "In our tests on 61 crystals, our DFT code and VASP agreed within 0.05 eV on a centre and 1 point on a share nine times in ten, but another choice of orbitals often changes a share by 10 to 60% of itself, and typically moves a centre by 0.1 eV, or by 0.3 for an early metal's d and 0.7 for a metal's p."}, "notes": ["Our DFT code projects the states on free atoms' orbitals, made orthogonal by Löwdin's method, and our own script averages over energy, so counts and shares are approximate.", "A shell's centre is the mean energy of the middle 80% of its filled states, over all its element's atoms, and its marks are the means around their 10% and 90% points. Its count includes its share of the bonds, so a formally empty shell has one too.", "Energies are from the valence-band top, and states are counted down to −12 eV, or −17 for Sc 3d, Te 5s and Te 5p. A shell may have gaps between its marks, so its centre is a mean and needn't be a level. Weight in a distant band can pull a mark far out, and the centre too.", "The shares of the highest filled and the lowest empty state are means over any states that are degenerate with them. Those within 0.3 eV can differ, since a flatter band nearby can outweigh that state.", "The rest of the states lies in shells that aren't named, such as most elements' outer s, or in no orbital, as between the atoms. Most metals' empty p shells aren't projected on, so their neighbours' counts and shares take in part of that weight.", "The d shell of Sc is wide enough to take in part of the neighbours' states, so its weight in the filled states can be too high.", "These states are calculated without spin–orbit coupling, which would split Te 5p, and could mix or swap the make-up of the band edges.", "The remaining notes are on the crystal's structure and ground state.", "r²SCAN+rVV10 puts Cu's and Ag's filled d levels too high, so such a compound's gap is typically 0.6 to 1.1 eV too narrow, and can close.", "With spin–orbit coupling a gap in r²SCAN+rVV10 is usually too narrow, so it needn't be nearer the real one than the gap without."], "caution": "The crystal's structure or ground state is in some doubt; see the notes after the results.", "structure": {"cell": {"a": 4.229, "c": 22.278}, "sites": [["Ag", "3a", 0, 0, 0], ["Sc", "3a", 0, 0, 0.1425], ["Te", "3a", 0, 0, 0.3983], ["Te", "3a", 0, 0, 0.879]], "relaxed_in": "r²SCAN+rVV10", "starting_structure": "a calculated one from the Open Quantum Materials Database"}, "values": {"filled_shells": {"Ag 4d": {"electrons_per_atom": 9.9, "centre_eV": -4.43, "lower_mark_eV": -5.2, "upper_mark_eV": -2.8}, "Sc 3d": {"electrons_per_atom": 1.7, "centre_eV": -2.61, "lower_mark_eV": null, "upper_mark_eV": -1.3}, "Te 5s": {"electrons_per_atom": 1.8, "centre_eV": -11.35, "lower_mark_eV": -11.9, "upper_mark_eV": -9.6}, "Te 5p": {"electrons_per_atom": 4.7, "centre_eV": -2.84, "lower_mark_eV": -5.1, "upper_mark_eV": -1.2}}, "shares_within_0.3_eV_of_the_valence_band_top_percent": {"Te 5p": 83, "Ag 4d": 10, "Sc 3d": 5, "the rest": 2}, "shares_within_0.3_eV_of_the_conduction_band_bottom_percent": {"Sc 3d": 75, "Te 5p": 7, "Ag 4d": 1, "Te 5s": 1, "the rest": 16}, "shares_of_the_highest_filled_state_percent": {"Te 5p": 89, "Ag 4d": 9, "the rest": 1}, "shares_of_the_lowest_empty_state_percent": {"Sc 3d": 70, "Te 5p": 7, "Ag 4d": 1, "Te 5s": 1, "the rest": 21}}, "ground_state": {"method": "r²SCAN+rVV10", "program": "our DFT code", "energy_above_hull_meV_per_atom": 21, "magnetic_order": "none"}, "notes_on_the_results": {"notes": ["Part of Sc 3d lies far down, among the s bands, which pull its lower mark down to −7.3 eV, so that isn't given as a value.", "The remaining notes are on the crystal's structure and ground state.", "Another structure of this formula, one built by analogy with a form of AgScSe₂, in space group P-3m1, lies 17 meV per atom below the crystal."]}, "run_times": {"this_property": ["Our DFT code, r²SCAN+rVV10 single point with density of states (4 atoms, 8×8×8 k-mesh, 15×15×15 k-mesh for the density of states): 20 s on 16 vCPUs (AMD EPYC)."]}}